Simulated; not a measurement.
{"title": "A matched pair for the selective deposition of HfO₂: HfCl₄, with no inhibitor, on Cl-covered Cu and on SiO₂", "precursor": "HfCl₄ [hafnium tetrachloride]", "series": ["Selective deposition: HfCl₄ [hafnium tetrachloride], with no inhibitor, on two surfaces. The first is each member in turn, and the second is amorphous SiO₂ with 4.1 OH per nm²", "Selective deposition: each precursor, with no inhibitor, on two surfaces. The first is Cu(100), with half a layer of Cl in fourfold hollows (c(2×2)), and the second is amorphous SiO₂ with 4.1 OH per nm²"], "method": "Plane-wave PAW DFT, on periodic slabs. Learned potentials quenched any glass and proposed the poses and paths, and r²SCAN+rVV10 refined the lowest, so it gives the structures, bond lengths and charges. The other functionals' energies are single points on those structures, with hybrids only where the slab has a gap. A lower pose or path may exist, and only a few sorts of first reaction were searched.", "known_errors": "Such calculations failed our test of whether they predict a measured selectivity. A kinetic rule, which we fixed beforehand, turned their energies into a call of growth on one surface, on the other, or with no selectivity. It was right for 22 of 50 published cases (44%), where always saying “no selectivity” is right for 25. Of the 25 selective cases it got 6 and had 3 backwards, and it called 9 of the other 25 selective. Where all the functionals agreed it was right for 19 of 38. On 24 further cases it got 11, as does that same guess. This tests the slabs, the energies and that rule together, and says nothing of any one energy's accuracy. The simpler comparisons of rates that are given here weren't tested themselves, and neither they nor the methods' agreement should be read as a forecast of whether or where a film grows. Each surface is one small, ideal patch, which is taken to stay as it is. A rate is that of the most reactive site that was found, however scarce, so a face with few such sites can seem as reactive as one with many. Steps, grain boundaries, dirt, later reactions, the precursor's decomposition in the gas and the growth of nuclei are left out, so a ratio of first steps' rates isn't a film's selectivity. This method's transition states missed our check against measurements: r²SCAN+rVV10 put 18 of 19, mostly of small molecules on silicon and metals, lower against the gas than experiments do, and was off by 0.38 eV on average (76% of their mean size, or 3.7 decades in a rate at 250 °C), and rev-vdW-DF2 by 0.30 eV (59%). A second check judged r²SCAN+rVV10's mean errors by pass marks that we fixed beforehand. Its measurements are mostly of small molecules, and its desorptions mostly of weakly bound ones, near 200 K. The 55 free-energy barriers to desorption from metals were 22% off, mostly too high, which passes, but is no better than guessing one value for all (rev-vdW-DF2 was 30% off, mostly too low, and misses). Without Au and Ag r²SCAN+rVV10's error is 32%, which would miss. The 31 on bare oxides and graphite were 18% off, which passes (rev-vdW-DF2 was 29% off, and misses). The 20 prefactors of desorption were 1.5 decades off, mostly too high, which only just passes, but is no better than guessing one value for all. The 16 free-energy barriers to a first reaction on metals were 26% off, mostly too low, which misses (rev-vdW-DF2 was 26% off, mostly too low, and misses). The 14 free-energy barriers to a layer's decomposition on metals were 51% off, mostly too high, which misses, and is no better than guessing one value for all (rev-vdW-DF2 was 50% off, and misses). The worst was four times too high, in a perfect layer that left its fragments no free site, and 3 more layers gave no value. The 10 chances that a precursor reacts at a collision were 4.2 decades off, too high in 8, which misses, and is no better than guessing one value for all (rev-vdW-DF2 was 4.0 decades off, too high in 8, and misses). About half of those references are our estimates from the dose that saturates a face, whereas the calculation is for its best site. The 12 chances that H₂ or CH₄ reacts at a collision with a metal were 1.6 decades off, too high in 12, which passes (rev-vdW-DF2 was 1.0 decades off, too high in 10, and passes). The 43 full layers' densities were 27% off, which misses. On metals the outcome was right for 42 of 43 molecules that react on heating, and 18 of 27 that leave whole, which misses. Another 5 of its slowest cases hadn't ended. No rate was checked for a precursor of Mo, Ru or Hf, on a native oxide, or for any precursor on a layer. The SiO₂ slab isn't in its lowest form. The values here count from the slab as it was prepared, unless they say otherwise.", "definitions": "Energies are electronic ones, in eV, with no zero-point term. A binding energy, a top and a reaction energy count from the surface and the molecule apart, and are negative where they lie lower. A reaction's top is its highest saddle, or what stands in for one, and its products may lie higher still. Its barrier is that top above the whole molecule's bound state, as it's given. No barrier was searched between that state and the gas or a path's start, so the desorption barrier is taken as the binding's size. A reaction's values are those of the site where its path was followed, and its product may lie lower at another. A table of the fastest reaction's rates takes each method's own fastest at each temperature. A star marks what is bound to the surface, and ·H a molecule or ligand that has taken up a hydrogen.", "rates": {"about": "Rates are by transition-state theory, from each named method's energies on r²SCAN+rVV10's structures, with a value for each temperature. The spread is the range of the methods' logarithms. rev-vdW-DF2 and optB88-vdW are close kin, so their agreement shows little. Gases are ideal, with their translation, rigid rotation, symmetry number and spin. Calculated vibrations are r²SCAN+rVV10's harmonic ones, of the whole molecule and of the surface's light atoms that it engages. A small imaginary one counts as real, and any under 50 cm⁻¹ is raised to that. Estimated vibrations come from a rule of ours, which turns a gas's rigid motions into soft vibrations and is fitted to calculated ones, so their prefactors are only typical ones. On 919 calculated states, most of them outside that fit, it misses the free energy's thermal part by 12% on average (about 13-fold in a rate at 280 °C), and by far more with bulky ligands, so it's shifted to match a like calculated state where there is one. Every site is taken to cover 0.2 nm², to match the calculated one, to ignore its neighbours and to trap each molecule that strikes it while it's empty. Desorption follows from that by detailed balance. “At once” marks a constant over kT/h, about 10¹³ s⁻¹, where this theory fails and no spread is given. A reaction's rate is how fast an unreacted site is converted for good, if that were its only reaction. A product can fall back until its by-product leaves, or until a further step uses it up, which is assumed to take a second. Only the time that a site spends unreacted is counted, so a rate can exceed that step's. The rate includes the wait for a molecule, so it can't exceed the collisions, and methods that all reach that limit may still differ on the barrier. Tunnelling, other conformers and a weakly bound molecule's free gliding are left out, so the spread isn't the whole error. These are single steps on an ideal face, and not rates of growth.", "celsius": [150, 250, 350], "pressures_Pa": {"precursor": 10}}, "surfaces": {"Cl-covered Cu": {"is": "Cu(100), with half a layer of Cl in fourfold hollows (c(2×2))", "work_function_eV": {"r²SCAN+rVV10": 5.36}}, "SiO₂": {"is": "amorphous SiO₂ with 4.1 OH per nm²", "note": "This is one patch of 1.5 nm² of one glass, whose sites differ from each other and from other patches'. It has strained small rings, and hollows about 5 Å deep.", "slab's_band_edges_from_the_vacuum_eV": {"r²SCAN+rVV10": {"highest_filled": -8.15, "lowest_empty": -1.93}, "HSE06-D3(BJ)": {"highest_filled": -9.09, "lowest_empty": -1.75}}}}, "precursor_on_the_clean_surfaces": {"Cl-covered Cu": {"cell": "1.01 nm², 72 atoms before the gas, 4×4 k-points and 510 eV", "whole_molecule": {"held_by": "no bond or hydrogen bond, going by distances", "shortest_distances_Å": {"its Hf to the face's Cl": 3.55}, "bader_charge_of_the_bound_molecule_e": 0.0, "binding_energy_eV": {"r²SCAN+rVV10": -0.45, "rev-vdW-DF2": -0.37, "optB88-vdW": -0.53, "spread": "0.16 eV (36%)"}, "vibrations": "calculated", "desorption": {"log10_prefactor_per_second_at_250_C": 16.1, "log10_rate_constant_per_second": {"r²SCAN+rVV10": [12.0, 12.8, "at once"], "rev-vdW-DF2": ["at once", "at once", "at once"], "optB88-vdW": [11.1, 12.1, 12.7]}}}, "fastest_reaction_by_r²SCAN+rVV10_at_250_C": {"equation": "HfCl₄ → HfCl₄, which only trades Cl with the face, and is left with no bond to it (one of its paths)", "doubts": ["Some of these results are doubtful; see the notes after them."], "sort": "scission of its Hf–Cl bond", "lengths_at_its_top_Å": {"Hf–Cl, parting": 2.51}, "bader_charge_of_the_gas's_atoms_at_its_end_e": 0.03, "barrier_eV": {"r²SCAN+rVV10": 1.07, "rev-vdW-DF2": 1.1, "optB88-vdW": 1.12, "spread": "0.05 eV (5%)"}, "top_eV": {"r²SCAN+rVV10": 0.61, "rev-vdW-DF2": 0.73, "optB88-vdW": 0.59, "spread": "0.14 eV (23%)"}, "reaction_energy_eV": {"r²SCAN+rVV10": -0.45, "rev-vdW-DF2": -0.37, "optB88-vdW": -0.53, "spread": "0.16 eV (36%)"}, "vibrations": "calculated", "log10_prefactor_per_second_at_250_C": 11.4, "notes_on_the_results": {"doubts": ["By r²SCAN+rVV10 at 250 °C its product mostly falls back, so its rate rests on the assumed further step, and would be higher if that is quicker.", "Its product is a neutral HfCl₄ with no bond to the face, which could desorb. That wasn't calculated, so its rate isn't that of anything's staying, and leaves out any escape before that product falls back."]}}, "other_reactions": [{"equation": "HfCl₄ → HfCl₄, which only trades Cl with the face, and is left with no bond to it (one of its paths)", "doubts": ["Some of these results are doubtful; see the notes after them."], "r²SCAN+rVV10": {"top_eV": 0.61, "reaction_energy_eV": -0.45}, "notes_on_the_results": {"doubts": ["At 250 °C its product mostly falls back.", "Its product is a neutral HfCl₄ with no bond to the face, which could desorb. That wasn't calculated, so its rate isn't that of anything's staying, and leaves out any escape before that product falls back."]}}]}, "SiO₂": {"cell": "1.45 nm², 101 atoms before the gas, 1×1 k-points and 540 eV", "whole_molecule": {"held_by": "2 bonds between its Hf and the face's O and 2 hydrogen bonds between its Cl and the face's H", "shortest_distances_Å": {"its Hf to the face's O": 2.32, "its Cl to the face's H": 2.36}, "its_most_stretched_bond": "Hf–Cl, by 6%", "bader_charge_of_the_bound_molecule_e": -0.04, "binding_energy_eV": {"r²SCAN+rVV10": -1.32, "rev-vdW-DF2": -1.03, "optB88-vdW": -1.28, "HSE06-D3(BJ)": -1.36, "ωB97M-V": -1.44, "spread": "0.41 eV (31%)"}, "vibrations": "calculated", "desorption": {"log10_prefactor_per_second_at_250_C": 17.4, "log10_rate_constant_per_second": {"r²SCAN+rVV10": [3.0, 5.7, 7.6], "rev-vdW-DF2": [6.4, 8.5, 9.9], "optB88-vdW": [3.5, 6.2, 8.0], "HSE06-D3(BJ)": [2.5, 5.4, 7.3], "ωB97M-V": [1.6, 4.6, 6.7], "spread": [4.8, 3.9, 3.2]}}}, "fastest_reaction_by_r²SCAN+rVV10_at_250_C": {"equation": "O–H* + HfCl₄ → O–HfCl₃* + HCl", "sort": "exchange of its Cl with the face's O–H", "lengths_at_its_top_Å": {"O–H, parting": 1.39, "H–Cl, forming": 1.43, "Hf–O, forming": 2.1}, "barrier_eV": {"r²SCAN+rVV10": 0.59, "rev-vdW-DF2": 0.57, "optB88-vdW": 0.59, "HSE06-D3(BJ)": 0.63, "ωB97M-V": 0.72, "spread": "0.15 eV (25%)"}, "top_eV": {"r²SCAN+rVV10": -0.73, "rev-vdW-DF2": -0.47, "optB88-vdW": -0.69, "HSE06-D3(BJ)": -0.73, "ωB97M-V": -0.72, "spread": "0.26 eV (36%)"}, "reaction_energy_with_the_by_product_in_the_gas_eV": {"r²SCAN+rVV10": -0.56, "rev-vdW-DF2": -0.43, "optB88-vdW": -0.59, "HSE06-D3(BJ)": -0.66, "ωB97M-V": -0.67, "spread": "0.24 eV (43%)"}, "desorption_barrier_of_the_by_product_eV": {"r²SCAN+rVV10": 0.5, "rev-vdW-DF2": 0.4, "optB88-vdW": 0.49, "HSE06-D3(BJ)": 0.43, "ωB97M-V": 0.49, "spread": "0.10 eV (20%)"}, "vibrations": "calculated", "log10_prefactor_per_second_at_250_C": 12.5}}}, "comparison": {"about": "These are calculated steps on ideal slabs, and no forecast of whether or where a film grows, even where the methods agree. A rule that we built on such steps called 22 of 50 published cases of selective deposition rightly (44%), where always saying “no selectivity” gets 25. What follows comes from the same states as the rates above. The precursor's uptake is how often an empty site gains it for at least a second. Where the bound molecule stays that long, every collision is assumed to count, less any that a calculated saddle before that state turns back. Otherwise it's the collisions times the chance of its likeliest reaction that leaves its central atom there. It has a range where a product can fall back or carry that atom off, or where the whole molecule, if it ignored its neighbours, would fill most sites but leaves within a second, as the further step that uses that state up takes a second or no time. Where r²SCAN+rVV10 has a by-product leave within that second, its calculated exit is the further step, and gives no range.", "at_250_C": "By r²SCAN+rVV10, on Cl-covered Cu the precursor soon desorbs, and has no reaction, as far as our few DFT runs show, that leaves its central atom there. On SiO₂ the precursor is taken up by reacting (O–H* + HfCl₄ → O–HfCl₃* + HCl), at about 10^4 s⁻¹."}, "run_times": {"about": "Measured hours of all the calculations that this pair draws on, most of which other records share. A card is a GPU.", "programs": ["dft", "dft", "PET-MAD-S 1.6.0", "dft-python", "simple-dftd3 1.7"], "r²SCAN+rVV10": {"core_hours": 451.94}, "rev-vdW-DF2": {"core_hours": 31.51}, "optB88-vdW": {"core_hours": 64.69}, "HSE06-D3(BJ)": {"core_hours": 0.09, "card_hours": 0.02}, "ωB97M-V": {"core_hours": 0.2, "card_hours": 0.05}, "searches, and other runs": {"core_hours": 90.96, "card_hours": 0.04}}}